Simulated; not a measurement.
{"formula": "CaRh6SbAs3", "space_group": "P-6m2", "property": "relaxed structure and formation energy", "method": {"name": "r²SCAN", "program": "dft", "known_error": "On compounds other than oxides and halides in our tests, it missed measured formation enthalpies by 0.06 eV per atom and volumes by 1.6% on average. Its competing phases and elements may have used any of our builds. Put on one zero, their energies agreed within 0.13 meV per atom in nine of ten, but about one magnetic run in fifty ended in another state."}, "notes": ["A learned potential took the relaxation's first steps, and DFT finished it. No distortion of lower symmetry was looked for, except any that an order of spins or orbitals brings, so the crystal may be unstable against one.", "The values with spin–orbit coupling rest on a further run, with no atom moved. All the others leave it out.", "The hull is built from a list of measured and predicted phases of these elements, in the same method. Most of those were relaxed by a learned potential and then loosely by DFT, which in a few left the potential's cell as it was.", "In our tests the cohesive energies of 22 transition metals missed by 0.4 eV per atom on average, and a compound carries its elements' errors in proportion.", "The states at the Fermi level are averaged over about 0.1 eV.", "A label such as Rh1 counts that element's sites, in the structure's order.", "Our list of phases has no other structure of this formula, so none was compared."], "structure": {"cell": {"a": 7.366, "c": 3.799}, "sites": [["Ca", "1a", 0, 0, 0], ["Rh", "3j", 0.5396, 0.4604, 0], ["Rh", "3k", 0.1931, 0.8069, 0.5], ["Sb", "1c", "1/3", "2/3", 0], ["As", "3k", 0.8113, 0.1887, 0.5]], "relaxed_in": "r²SCAN", "before_relaxation": {"source": "a calculated one from the Open Quantum Materials Database", "space_group": "P-6m2", "cell": {"a": 7.406, "c": 3.834}, "sites": [["Ca", "1a", 0, 0, 0], ["Rh", "3j", 0.5397, 0.4603, 0], ["Rh", "3k", 0.1935, 0.8065, 0.5], ["Sb", "1c", "1/3", "2/3", 0], ["As", "3k", 0.8106, 0.1894, 0.5]]}}, "values": {"formation_energy_eV_per_atom": -0.672, "energy_above_hull_meV_per_atom": 36, "cohesive_energy_eV_per_atom": 4.84, "band_gap_eV": 0.0, "states_at_fermi_level_per_eV_per_atom": 0.49, "unenhanced_sommerfeld_coefficient_mJ_per_K2_per_mol_of_atoms": 1.15, "density_g_per_cm3": 9.34, "volume_Å3_per_atom": 16.23, "magnetic_order": "none", "formation_energy_with_spin_orbit_eV_per_atom": -0.667, "band_gap_with_spin_orbit_eV": 0.0, "states_at_fermi_level_with_spin_orbit_per_eV_per_atom": 0.49, "dimensions_of_bonding": 3, "is_polar": false, "nearest_neighbours_Å": {"Rh–As": 2.44, "Rh–Sb": 2.61, "Ca–As": 3.07}, "neighbours": {"Ca": "6 As at 3.07 Å and 6 Rh at 3.11 Å [CaAs₆ trigonal prism]", "Rh1": "4 As at 2.58 Å, 1 Sb at 2.63 Å and 6 Rh (2 at 2.81 and 4 at 3.00 Å)", "Rh2": "2 As at 2.44 Å, 2 Sb at 2.61 Å, 6 Rh (4 at 3.00 and 2 at 3.10 Å) and 2 Ca at 3.11 Å", "Sb": "9 Rh (6 at 2.61 and 3 at 2.63 Å) [tricapped trigonal prism]", "As": "6 Rh (2 at 2.44 and 4 at 2.58 Å) and 2 Ca at 3.07 Å"}, "shortest_distances_of_other_pairs_Å": {"Ca–Ca": 3.8, "Sb–Sb": 3.8}, "lowest_mixture_of_other_formulas": [{"formula": "Ca5Rh19As12", "space_group": "P-62m", "share_of_atoms": 0.654, "formation_energy_eV_per_atom": -0.804, "structure_is_by_analogy": true}, {"formula": "RhSb", "space_group": "Pnma", "share_of_atoms": 0.182, "formation_energy_eV_per_atom": -0.524, "structure_is_from": "the Materials Project"}, {"formula": "Rh2As", "space_group": "Fm-3m", "share_of_atoms": 0.164, "formation_energy_eV_per_atom": -0.525, "structure_is_from": "the Materials Project"}], "energy_above_that_mixture_meV_per_atom": 36}, "notes_on_the_results": {"notes": ["Through its 6 As, Ca shares faces with 2 Ca, edges with 12 Rh, and corners with 12 Rh. Through its 4 As, Rh1 shares edges with 2 Ca and 4 Rh, and corners with 4 Ca and 12 Rh (Rh–As–Rh 74 to 133°). Through its 2 As, Rh2 shares edges with 2 Ca, and corners with 10 Rh (Rh–As–Rh 74 to 132°). That count leaves out Sb.", "The formation energy is relative to fcc Ca, fcc Rh, rhombohedral Sb and black As (not its usual form).", "No lower state came from starting with parallel or opposed spins."]}, "run_times": {"relaxation_and_ground_state": ["The learned potential PET-MAD, first guess at the structure, which DFT may not use (11 atoms): 17 s on 4 vCPUs (AMD EPYC).", "r²SCAN single point, 10 runs (11 atoms): from 13 s (225 k-points, light settings) to 41 s (225 k-points, spin-polarised, light settings) on 4 vCPUs (AMD EPYC), summing to 3.6 min.", "r²SCAN single point, 4 runs (22 atoms, spin-polarised, light settings): from 19 s (5×5×5 k-mesh) to 76 s (180 k-points) on 16 vCPUs (AMD EPYC), summing to 2.9 min.", "r²SCAN relaxation (11 atoms, 250 k-points, 5 steps): 29 s on 4 vCPUs (AMD EPYC).", "r²SCAN single point with band energies (11 atoms, 297 k-points, bands at 128 k-points): 17 s on 16 vCPUs (AMD EPYC).", "r²SCAN single point with density of states (11 atoms, 128 k-points, 1,024-point k-mesh for the density of states): 28 s on 4 vCPUs (AMD EPYC).", "r²SCAN+SOC single point with density of states (11 atoms, 128 k-points, 1,024-point k-mesh for the density of states): 30 s on 16 vCPUs (AMD EPYC).", "Together these used 79 vCPU-minutes."]}}